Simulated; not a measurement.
{"formula": "CaGa2Te4", "space_group": "I-4", "property": "spin–orbit splittings at the band edges", "method": {"name": "r²SCAN with spin–orbit coupling", "program": "dft", "known_error": "In our tests on 11 semiconductors with no atom heavier than tellurium, r²SCAN's split-off energies were typically 5% under the measured ones (in Carrier and Wei, arXiv:cond-mat/0403409), while its gaps are usually too narrow, and its spin splittings have had only one test against measurement (Sakano et al., arXiv:1205.3005)."}, "notes": ["The bands, and so the gap, were made self-consistent with spin–orbit coupling, with no atom moved.", "Coordinates of k are in the reciprocal axes of the conventional cell.", "The remaining notes are on the crystal's structure and ground state.", "The gap in r²SCAN+rVV10 is typically 20 to 30% too narrow, by our tests.", "With spin–orbit coupling a gap in r²SCAN+rVV10 is usually too narrow, so it needn't be nearer the real one than the gap without."], "structure": {"cell": {"a": 7.114, "c": 9.066}, "sites": [["Ca", "2a", 0, 0, 0], ["Ga", "2b", 0, 0, 0.5], ["Ga", "2c", 0, 0.5, 0.25], ["Te", "8g", 0.2121, 0.2216, 0.3434]], "relaxed_in": "r²SCAN+rVV10", "starting_structure": "a calculated one from the Open Quantum Materials Database"}, "values": {"r²SCAN_gap_without_the_coupling_eV": 1.86, "r²SCAN_gap_with_the_coupling_eV": 1.62, "valence_top_at": "near k = (0.04, 0.21, 0)", "conduction_bottom_at": "near k = (0.01, 0.01, 1)", "valence_spin_splitting_meV": 220, "valence_spin_splitting_coefficient_α_eV_Å": 0.45, "conduction_spin_splitting_meV": 4, "conduction_spin_splitting_coefficient_α_eV_Å": 0.14}, "ground_state": {"method": "r²SCAN+rVV10", "program": "dft", "energy_above_hull_meV_per_atom": 75, "magnetic_order": "none"}, "notes_on_the_results": {"notes": ["Without the coupling, neither edge is a threefold level that lies clear of the other bands, so no split-off energy is given.", "Spins at the valence edge: the band's two branches lie 222 meV apart. The edge lies 0.188 Å⁻¹ from Γ, where time reversal makes them meet, and 48 meV higher than the band there. Near Γ they part by 2αk, with a linear coefficient α of 0.45 eV Å across [0 0 1] and next to nothing along it. The spins turn the opposite way to k as k goes round the point, in Dresselhaus's pattern. Their component along any one axis makes up at most 50% of their squared length, with each direction of k weighted by its splitting squared. Rashba's pattern makes up 0% of the spins' squared length, with the same weights.", "Spins at the conduction edge: the band's two branches lie 3.5 meV apart. The edge lies 0.013 Å⁻¹ from the zone-boundary point k = (0, 0, 1), where time reversal makes them meet, and under 1 meV lower than the band there. Near that point they part by 2αk, with a linear coefficient α of 0.14 eV Å across [0 0 1] and next to nothing along it. The spins turn the opposite way to k as k goes round the point, in Dresselhaus's pattern. Their component along any one axis makes up at most 50% of their squared length, with each direction of k weighted by its splitting squared. Rashba's pattern makes up 0% of the spins' squared length, with the same weights.", "The remaining notes are on the crystal's structure and ground state.", "Another structure of this formula, one built by analogy with a form of SrGa₂Te₄, in space group Cccm, lies 53 meV per atom below the crystal."]}, "run_times": {"this_property": ["r²SCAN single point, 2 runs (7 atoms): 7 s (4×4×4 k-mesh) and 14 s (192 k-points) on 4 vCPUs.", "r²SCAN single point with band energies, 5 runs (7 atoms, 4×4×4 k-mesh): from 7 s (bands at 15 k-points) to 19 s (bands at 42 k-points) on 4 vCPUs, summing to 61 s.", "r²SCAN+SOC single point with band energies (7 atoms, 4×4×4 k-mesh, with a search for the band edges over many further k-points): 30 s on 16 vCPUs (AMD EPYC).", "Together these used 13 vCPU-minutes."]}}